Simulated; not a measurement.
{"formula": "MoCoIr2", "space_group": "Cmcm", "property": "magnetocrystalline anisotropy and orbital moments", "method": {"name": "r²SCAN with spin–orbit coupling, in the projected form, by second variation, summed by tetrahedra", "program": "dft", "known_error": "On 20 ferromagnetic metals in our tests, given their measured structures and orders, it had the measured easy direction for 16 and the anisotropy constant within a factor of two for 10, but another order can reverse its sign. r²SCAN has no unique form for spins that can tilt. On 60 random magnets with small cells, in the DFT code but with smearing, older PAW data and coarser k-meshes, the spin–orbit part in its multicollinear form, which we trust less, differed from the projected form's by a median of 21%, and had the other sign for 6. In the projected form, second variation came within 10% of self-consistent runs for 56 of the 58 of those that had both."}, "notes": ["In the calculated order, spins are opposed in all of the Co–Co pairs at 3.76 Å and in none at 3.81 Å. The real crystal's pattern can be another.", "With so heavy an element, second variation can be a third off a self-consistent result.", "The anisotropy is for 0 K, and includes the dipolar energy. We haven't tested the orbital moments against measurements.", "The remaining notes are on the crystal's structure and ground state.", "r²SCAN puts the magnetic metals Cr, Fe and Co too low in energy beside many of their compounds, so one that has been made can seem unstable, most of all where that element is among its competing phases.", "r²SCAN can give a metal moments that are too large, or that the real one lacks, and can choose the wrong order."], "structure": {"cell": {"a": 5.42, "b": 9.347, "c": 4.303}, "sites": [["Mo", "4c", 0, 0.1708, 0.25], ["Co", "4c", 0, 0.6652, 0.25], ["Ir", "8g", 0.2458, 0.4109, 0.25]], "relaxed_in": "r²SCAN", "starting_structure": "a calculated one from the Open Quantum Materials Database"}, "values": {"anisotropy_constant_MJ_per_m3": 1.22, "anisotropy_energy_meV_per_magnetic_atom": 0.41, "easy_axis": "a", "hard_axis": "b", "direction_is_clear_of_the_k_point_error": true, "orbital_moments_μB": {"spins along a": {"Co": 0.043, "Ir": 0.009}, "spins along c": {"Co": 0.054, "Ir": 0.004}}}, "ground_state": {"method": "r²SCAN", "program": "dft", "energy_above_hull_meV_per_atom": 33, "magnetic_order": "antiferromagnetic"}, "notes_on_the_results": {"notes": ["Spin–orbit coupling is added to the collinear state by second variation. In r²SCAN the spin moments within atomic spheres are Co ±1.62, Ir ±0.07 μB.", "The easiest direction is a. Spins along c cost 0.41 meV per magnetic atom more, and along b, the hardest, 1.95. The barrier between the first two is K = 1.22 MJ/m³, to within about 0.11 from the k-points and how they are summed.", "In meV per magnetic atom, the energy along c less that along a is made of +0.47 from spin–orbit coupling in second variation with smearing, −0.05 from removing the smearing and +0.00 from the dipolar fields between the atoms (without a sample's shape). Half the change in each element's spin–orbit energy is Mo −0.05, Co +0.07, Ir +0.47. That splits what two elements cause together equally between them, and would add up to the first part if second order were exact.", "Orbital moments are means over a site's atoms, projected on orthogonalised (Löwdin) atomic orbitals, in second variation, and positive where parallel to the atom's spin.", "The dipolar part is summed over the spin density of the run without spin–orbit coupling. It leaves out each atom's field on itself, taking an atom to be all the points that lie nearest to it.", "In its projected form, r²SCAN sees the spin density only along the direction that is being tested, so a tilt of the spins away from that direction has no exchange field.", "The finest k-mesh has 5,832 points. The directions' energies are summed on it by tetrahedra, which have no smearing but converge more slowly with the k-mesh. The density, the spin and orbital moments and the elements' shares have a Gaussian smearing of 0.1 eV. The PAW data and the cutoff, of 627 eV, are the defaults of the DFT code."]}, "run_times": {"this_property": ["r²SCAN single point (16 atoms, 216 k-points, spin-polarised): 31 s on 8 vCPUs (Intel Xeon).", "NumPy and SciPy, dipolar sum over the spin density: 5 s on 8 vCPUs (Intel Xeon).", "r²SCAN single point with force-theorem magnetic anisotropy, continued from the converged state, 2 runs (16 atoms, 216 k-points, spin-polarised): 7.9 min (1,728-point k-mesh for the non-self-consistent bands) and 17 min (5,832-point k-mesh for the non-self-consistent bands) on 8 vCPUs (Intel Xeon).", "Together these used 3.4 vCPU-hours."]}}